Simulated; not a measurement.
{"formula": "Rb2RhBr2F4", "space_group": "I4/mmm", "property": "refractive index and optical absorption", "method": {"name": "r²SCAN by independent particles, moved to HSE06's gap, without excitons, local fields, phonons or spin–orbit coupling", "program": "dft", "known_error": "We have no test on magnets, and in our tests on 54 other crystals with direct gaps over 1.2 eV, it missed the refractive index measured below the gap by 3% on average."}, "notes": ["The onsets share the error of HSE06's gap. In our one test on a magnet of a 4d or 5d metal HSE06's gap was about 2 eV wider than the measured one, and in 44 magnetic insulators of 3d metals it missed by 0.7 eV on average.", "Coordinates of k are in the reciprocal axes of the conventional cell.", "The remaining notes are on the crystal's structure and ground state.", "r²SCAN can choose the wrong magnetic order, or give one to a crystal that really has none."], "caution": "Some of these results are doubtful; see the notes after them.", "values": {"refractive_index_at_long_wavelengths": 1.82, "electronic_permittivity": 3.3, "refractive_index_at_589_nm": 1.9, "refractive_index_at_589_nm_by_polarisation": {"across c": 1.73, "along c": 2.21}, "birefringence_at_long_wavelengths": 0.377, "birefringence_at_589_nm": 0.477, "abbe_number": null, "onset_of_direct_absorption_at_1_per_μm_eV": 3.66, "onset_above_band_gap_eV": 1.86, "onset_of_direct_absorption_at_10_per_μm_eV": 3.87, "direct_absorption_at_589_nm_per_μm": 0.5, "efficiency_of_an_ideal_solar_cell_0.5_μm_thick_by_direct_absorption_percent": 6.0}, "structure": {"cell": {"a": 6.886, "c": 8.504}, "sites": [["Rb", "4d", 0, 0.5, 0.25], ["Rh", "2a", 0, 0, 0], ["Br", "4e", 0, 0, 0.2919], ["F", "8h", 0.1966, 0.1966, 0]], "relaxed_in": "r²SCAN", "starting_structure": "a calculated one from the Alexandria database"}, "ground_state": {"method": "r²SCAN", "program": "dft", "energy_above_hull_meV_per_atom": 44, "magnetic_order": "ferromagnetic", "kind_of_order_is_decided_in_this_method": false}, "notes_on_the_results": {"notes": ["Every transition is moved up by 1.40 eV, which makes the least direct gap 1.80 eV, as in HSE06. That is also its band gap.", "The transition across r²SCAN's least direct gap, at the zone-boundary point k = (0, 0, 1), is forbidden or nearly so: its Kane energy 2|p|²/m is under 0.01 eV. The first transition at that point whose mean Kane energy is 1 eV or more lies 2.03 eV higher.", "Direct absorption that is under 1 per μm, but can still matter in a thick piece, begins at the least direct gap of 1.80 eV.", "Some polarisation reaches 1 per μm at 2.15 eV, and each has done so by 3.53 eV. But they don't all reach it at once until 4.21 eV. By axis, it is first reached at 2.15 eV across c and 3.52 eV along c.", "Up to 9 eV, the mean ε₂, smoothed by 0.1 eV, has 5 peaks, of which the lowest in energy and the most prominent are 4.0 at 4.1 eV, 5.0 at 4.5 eV, 4.1 at 5.1 eV and 5.2 at 8.5 eV.", "Light of 589 nm lies above the direct gap, so the index there is the real part of a complex one, which we haven't tested and which can change fast with the wavelength. The mean index rises by 0.0433 from 656 to 486 nm, for an Abbe number of 20.9, which doesn't count, since the crystal absorbs at or near those wavelengths.", "Sunlight (AM1.5G) offers 19.7 mA/cm² above the band gap of 1.80 eV, of which a film 500 nm thick on a mirror, with no reflection at its front, absorbs 4.5. With only the radiative loss of a perfect absorber with that gap, a film's efficiency would be 6.0%. That is as uncertain as the absorption near the edge.", "The shift exceeds the gap that it corrects, so the strength of the absorption near the edge is uncertain. Where that absorption is strong, the index is uncertain too, even at long wavelengths. In a magnet one shift for all transitions is crude, and those within an ion's own shell, which colour many such crystals, are missing.", "The remaining notes are on the crystal's structure and ground state.", "The magnetic order is undecided, since the lowest states are too close to rank with confidence.", "The gap depends on the order: in r²SCAN and on the same k-points, another state, with opposed spins and no net moment, has a gap that is 0.09 eV wider.", "Without a U, the gap in r²SCAN of a compound with moments on an open d shell can be several times too narrow.", "The ground state leaves out spin–orbit coupling, which is strong on Rh, and can change or remove the moments, and with them the order and any gap."]}, "run_times": {"this_property": ["HSE06 single point with band energies (9 atoms, 45 k-points, bands at 5 k-points, spin-polarised): 21 s on 16 vCPUs (Intel Xeon).", "r²SCAN single point with independent-particle optics (9 atoms, 6×6×6 k-mesh, 83 bands, k·p interpolation between the k-points, spin-polarised): 87 s on 4 vCPUs (Intel Xeon).", "r²SCAN single point with independent-particle optics (9 atoms, 6×6×6 k-mesh, 1 k-point for the optics, 17 empty bands, spin-polarised): 54 s on 4 vCPUs (Intel Xeon).", "Together these used 15 vCPU-minutes."]}}